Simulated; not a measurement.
{"formula": "InAl3P4", "space_group": "P-43m", "property": "a dopant's or impurity's charge states, levels and formation energy", "of": {"defect": "Sr on In's site"}, "series": ["Guests on In's site in InAl3P4 (P-43m)", "Sr on In's site in different crystals"], "results": {"r²SCAN": {"method": {"name": "r²SCAN supercell at one k-point, searched from several starting structures in PBEsol, corrected for its size, and set against HSE06's band edges, with the energies of the states that are stable or nearly so from a larger supercell of 96 atoms", "program": "VASP 6.6.1 for the supercells and the alignment of the band edges, and our DFT code for the host's permittivities, gap in HSE06 and competing phases, with our own scripts for the search, the relaxations and the size correction", "known_error": "As it's run here, 23 levels of single acceptors were 0.20 eV from measured ones on average, or 48% of their mean depth, and mostly too deep. It gave no value for 1 more, which may be the harder ones. The tests of the method as it's run here weren't blind: the calculation, and our rules for which values count, were refined after results on those cases had been seen, though nothing was fitted to them. With earlier builds and no larger supercell, a blind test missed our pass mark on 15 acceptors, whose depths were 0.20 eV from measured ones on average (75% of the mean depth), and mostly too large. Localised holes have come out as much as 0.8 eV too deep, which for Zn in Ga₂O₃ was 108% of the measured depth. Formation energies were checked only for 8 interstitial 3d metals in Si, and were 0.43 eV (16%) from measured ones on average, and mostly too low.", "formation_energies": "They are VASP's, all shifted by under 0.01 eV, which is our DFT code's difference from it on single points at a charge of −1, each with its own elements. That is because VASP's PAW files here are lighter."}, "values": {"host_band_gap_in_HSE06_eV": 2.4, "stable_charges": [2, 0, -1], "further_charges_may_be_stable": true, "transition_levels": [{"charges": "+2/0", "above_valence_band_eV": null, "below_conduction_band_eV": null}, {"charges": "0/-1", "rests_on": "the carrier's orbital in the distorted cell without it, which avoids self-interaction", "above_valence_band_eV": 0.8, "below_conduction_band_eV": 1.61, "kind": "hole localised at the defect"}], "formation_energy_with_fermi_level_at_valence_band_top_eV": {"+3": 2.82, "+2": 2.69, "+1": 2.96, "0": 3.2, "-1": 4.0}, "formation_energy_with_fermi_level_in_mid_gap_eV": 2.8, "growth_for_these_energies": {"favours_the_defect": "most", "chemical_potentials_from_elements_at_0_K_eV": {"Sr": -2.39, "In": -0.52}, "in_equilibrium_with": ["the phases into which the crystal would decompose, in its place", "solid InP from the Materials Project", "solid SrP₃ from the Materials Project", "solid SrIn₂P₂ from the Materials Project"]}, "unpaired_electrons": {"+2": 1, "0": 1, "-1": 0}, "capture_of_a_carrier": {"charge_before": 0, "captures": "electron", "zero_phonon_line_eV": 1.61, "relaxation_energy_eV": 0.25, "mean_phonon_energy_meV": 33, "huang_rhys_factor": 7.5, "classical_barrier_to_nonradiative_capture_eV": 1.83, "emission_peak_if_radiative_eV": 1.36, "emission_width_at_300_K_eV": 0.29}}, "bader_charges": {"method": "Bader's partition of r²SCAN's density in our DFT code, on VASP's structures and spins, in units of e. They are usually much smaller than formal charges.", "by_the_cell's_charge": {"+2": {"guest": 1.48, "atom_that_it_replaces": 0.95, "nearest_neighbours": [{"element": "Al", "count": 2, "mean_charge": 2.16, "in_the_perfect_crystal": 2.2}, {"element": "P", "count": 4, "mean_charge": -1.86, "in_the_perfect_crystal": -1.89}]}, "−1": {"guest": 1.41, "atom_that_it_replaces": 0.95, "nearest_neighbours": [{"element": "P", "count": 4, "mean_charge": -2.17, "in_the_perfect_crystal": -1.89}]}}}, "second_code": {"method": "Our DFT code repeated the stable states in r²SCAN as single points on VASP's structures and spins, with its own PAW files and its own energies of the elements. It then searched each for a lower electronic state, with the spin free and the atoms held. The structures, the band edges, any change in a larger supercell and any hydrogen-like estimate are taken from the first calculation, so those aren't checked. For a localised carrier only the closed shell at its structure was repeated, since its energy is taken from that.", "levels_above_valence_band": {"(0/−1)": {"VASP_eV": 0.8, "dft_eV": 0.79, "difference_as_percent_of_the_gap": -0.1}}, "formation_energy_from_the_elements_in_mid_gap": {"VASP_eV": 0.93, "dft_eV": 0.93, "difference_as_percent": 0.3}, "search_by_charge": {"+2": "It found no state more than 0.05 eV lower.", "−1": "It found no state more than 0.05 eV lower."}}}, "HSE06": {"method": {"name": "HSE06 supercell at one k-point, with the atoms relaxed from where r²SCAN left them after a search in PBEsol, and corrected for its size, with r²SCAN's changes of energy in a larger supercell of 96 atoms", "program": "Our DFT code, after the semilocal runs in VASP 6.6.1, with our own scripts for the search, the relaxations and the size correction", "known_error": "As it's run here, 22 levels of single acceptors were 0.12 eV from measured ones on average, or 29% of their mean depth. It gave no value for 2 more, which may be the harder ones. The tests of the method as it's run here weren't blind: the calculation, and our rules for which values count, were refined after results on those cases had been seen, though nothing was fitted to them. It usually binds a localised hole less deeply than the study in r²SCAN does."}, "values": {"host_band_gap_eV": 2.4, "stable_charges": [3, 2, 0, -1], "further_charges_may_be_stable": true, "transition_levels": [{"charges": "+3/+2", "above_valence_band_eV": 0.01, "below_conduction_band_eV": 2.39}, {"charges": "+2/0", "above_valence_band_eV": 0.28, "below_conduction_band_eV": 2.12}, {"charges": "0/-1", "above_valence_band_eV": 0.64, "below_conduction_band_eV": 1.77}], "capture_of_a_carrier": {"charge_before": 0, "captures": "electron", "zero_phonon_line_eV": 1.77, "relaxation_energy_eV": 0.27, "mean_phonon_energy_meV": 33, "huang_rhys_factor": 8.2, "classical_barrier_to_nonradiative_capture_eV": 2.1, "emission_peak_if_radiative_eV": 1.5, "emission_width_at_300_K_eV": 0.29}}}, "DD-RSH-CAM": {"method": {"name": "DD-RSH-CAM supercell at one k-point, with the atoms relaxed from where r²SCAN left them after a search in PBEsol, and corrected for its size, with r²SCAN's changes of energy in a larger supercell of 96 atoms", "program": "Our DFT code, after the semilocal runs in VASP 6.6.1, with our own scripts for the search, the relaxations and the size correction", "known_error": "As it's run here, 20 levels of single acceptors were 0.53 eV from measured ones on average, or 122% of their mean depth, and mostly too deep. We count that as a miss. It gave no value for 4 more, which may be the harder ones. The tests of the method as it's run here weren't blind: the calculation, and our rules for which values count, were refined after results on those cases had been seen, though nothing was fitted to them. Localised holes have come out over 1 eV too deep, which for Li in MgO is over 150% of the measured depth."}, "values": {"host_band_gap_eV": 2.55, "stable_charges": [3, 2, 0, -1], "further_charges_may_be_stable": true, "transition_levels": [{"charges": "+3/+2", "above_valence_band_eV": 0.09, "below_conduction_band_eV": 2.46}, {"charges": "+2/0", "above_valence_band_eV": 0.38, "below_conduction_band_eV": 2.16}, {"charges": "0/-1", "above_valence_band_eV": 0.76, "below_conduction_band_eV": 1.78}], "capture_of_a_carrier": {"charge_before": 0, "captures": "electron", "zero_phonon_line_eV": 1.78, "relaxation_energy_eV": 0.26, "mean_phonon_energy_meV": 32, "huang_rhys_factor": 8.1, "classical_barrier_to_nonradiative_capture_eV": 2.2, "emission_peak_if_radiative_eV": 1.52, "emission_width_at_300_K_eV": 0.29}}}}, "agreement": "The functionals r²SCAN, HSE06 and DD-RSH-CAM agree that this defect can turn positive (a donor level) or negative (an acceptor level), but not on its charges: in r²SCAN it is stable at a charge of +2, 0 and −1; in HSE06 and DD-RSH-CAM at +3, +2, 0 and −1. A level counts here however deep it is, and needn't dope the crystal. Further charges may be stable in each. Of the levels that can be compared, (0/−1) differs most: r²SCAN, HSE06 and DD-RSH-CAM put it 33%, 27% and 30% of the way up their gaps, and differ by 6% of the gap. Levels that aren't settled in r²SCAN are left out of this comparison, and may differ more. These results aren't independent: the hybrids start from r²SCAN's structures and spins, or from each other's, and try no other charge, and r²SCAN takes HSE06's band edges.", "formation_energy_from_the_elements_in_mid_gap": {"about": "The guest comes from its element at 0 K, and any atom that it replaces returns to its own, so no compound limits their chemical potentials. The Fermi level is in the middle of HSE06's gap, and each method has its own lowest charge there. The elements have r²SCAN's structures and magnetic orders in each method, but for weak moments and moves worth under 0.05 eV, and any change that r²SCAN found in a larger supercell is added in each. Unless it's noted otherwise, the r²SCAN and rev-vdW-DF2 values are VASP's, shifted by our DFT code's difference from it on single points in r²SCAN. The HSE06 value comes from the same code and supercells as its levels, with no dispersion forces. The rev-vdW-DF2 value comes from single points in VASP on r²SCAN's structures and spins, at each charge within 0.5 eV of the lowest in r²SCAN. HSE06's and rev-vdW-DF2's formation energies haven't been checked against measurements.", "r²SCAN": {"program": "VASP, shifted towards our DFT code", "charge": -1, "energy_eV": 0.93}, "HSE06": {"program": "our DFT code", "charge": -1, "energy_eV": 0.93, "by_charge_with_fermi_level_at_valence_band_top_eV": {"+3": 0.93, "+2": 0.93, "0": 1.5, "−1": 2.13}}, "rev-vdW-DF2": {"program": "VASP, shifted towards our DFT code", "charge": -1, "energy_eV": 0.74}, "agreement": {"on_the_sign": "they agree", "spread_eV": 0.19, "spread_as_percent_of_the_mean_size": 22}}, "explaining_quantities": {"about": "These are for the first supercell, and the charges that came out stable, except those whose energy is only an estimate. Each functional relaxes from the last one's structure, and stops once it's predicted to gain under 8 meV more (16 in r²SCAN, after its first step), so distances may be a few hundredths of an Å off its own minimum, or still the last one's. One k-point can split bonds that should be equal, by as much as 6% for a soft centre in a narrow gap, and so a splitting of that size doesn't show a real distortion. A guest's move off its site may be false too. Orbitals are Kohn–Sham ones at the supercell's one k-point, which misses the band edges, and count from that functional's own valence-band top with no correction for the cell's charge, so they aren't transition levels. The nearest atoms needn't all be bonded.", "host_band_edges_on_r²SCAN's_structure_with_the_mean_potentials_aligned": {"r²SCAN": {"valence_band_top_eV": 0.0, "conduction_band_bottom_eV": 2.06}, "HSE06": {"valence_band_top_eV": -0.28, "conduction_band_bottom_eV": 2.12}}, "host_static_permittivity_in_r²SCAN_principal_values": [10.2, 10.2, 10.2], "r²SCAN": {"moments_and_shares": "within VASP's atomic spheres", "nearest_atoms_of_the_replaced_atom_Å": {"P": [2.52, 2.52, 2.52, 2.52]}, "by_charge": {"+2": {"nearest_atoms_Å": {"P": [2.91, 2.92, 2.92, 2.92], "Al": [3.54, 3.54]}, "guest_off_its_site_Å": 0.79, "largest_move_of_a_host_atom_Å": 1.06, "the_cell's_moment_μB": 1, "moment_on_the_guest_μB": 0.05, "highest_filled_orbital": {"eV": -0.15, "percent_on_the_guest": 10}, "lowest_empty_orbital": {"eV": 0.41, "percent_on_the_guest": 11}}, "0": {"nearest_atoms_Å": {"P": [2.78, 2.8, 2.8, 2.8]}, "guest_off_its_site_Å": 0.34, "largest_move_of_a_host_atom_Å": 0.6, "percent_of_the_trapped_carrier_on_the_guest": 12}, "-1": {"nearest_atoms_Å": {"P": [2.79, 2.79, 2.8, 2.8]}, "guest_off_its_site_Å": 0.05, "largest_move_of_a_host_atom_Å": 0.3, "the_cell's_moment_μB": 0, "highest_filled_orbital": {"eV": 0.23, "percent_on_the_guest": 12}, "lowest_empty_orbital": {"eV": 2.49, "percent_on_the_guest": 2}}}}, "HSE06": {"moments_and_shares": "Hirshfeld's and Voronoi's, in our DFT code", "nearest_atoms_of_the_replaced_atom_Å": {"P": [2.52, 2.52, 2.52, 2.52]}, "by_charge": {"+3": {"nearest_atoms_Å": {"P": [2.92, 2.92, 3.02, 3.05], "Al": [3.54, 3.57, 3.61]}, "guest_off_its_site_Å": 0.85, "largest_move_of_a_host_atom_Å": 0.98, "the_cell's_moment_μB": 0, "highest_filled_orbital": {"eV": -0.21, "percent_on_the_guest": 5}, "lowest_empty_orbital": {"eV": 1.98, "percent_on_the_guest": 5}}, "+2": {"nearest_atoms_Å": {"P": [2.88, 2.88, 2.89, 2.91], "Al": [3.55, 3.55]}, "guest_off_its_site_Å": 0.76, "largest_move_of_a_host_atom_Å": 1.03, "the_cell's_moment_μB": 1, "moment_on_the_guest_μB": 0.09, "highest_filled_orbital": {"eV": -0.25, "percent_on_the_guest": 6}, "lowest_empty_orbital": {"eV": 0.81, "percent_on_the_guest": 7}}, "0": {"nearest_atoms_Å": {"P": [2.8, 2.8, 2.81, 2.81]}, "guest_off_its_site_Å": 0.36, "largest_move_of_a_host_atom_Å": 0.65, "the_cell's_moment_μB": 1, "moment_on_the_guest_μB": 0.09, "highest_filled_orbital": {"eV": -0.01, "percent_on_the_guest": 7}, "lowest_empty_orbital": {"eV": 0.89, "percent_on_the_guest": 7}}, "-1": {"nearest_atoms_Å": {"P": [2.77, 2.77, 2.78, 2.78]}, "guest_off_its_site_Å": 0.04, "largest_move_of_a_host_atom_Å": 0.28, "the_cell's_moment_μB": 0, "highest_filled_orbital": {"eV": 0.13, "percent_on_the_guest": 7}, "lowest_empty_orbital": {"eV": 2.87, "percent_on_the_guest": 2}}}}, "DD-RSH-CAM": {"moments_and_shares": "Hirshfeld's and Voronoi's, in our DFT code", "nearest_atoms_of_the_replaced_atom_Å": {"P": [2.52, 2.52, 2.52, 2.52]}, "by_charge": {"+3": {"nearest_atoms_Å": {"P": [2.93, 2.93, 3.01, 3.05], "Al": [3.54, 3.56, 3.6]}, "guest_off_its_site_Å": 0.87, "largest_move_of_a_host_atom_Å": 0.98, "the_cell's_moment_μB": 0, "highest_filled_orbital": {"eV": -0.21, "percent_on_the_guest": 5}, "lowest_empty_orbital": {"eV": 2.13, "percent_on_the_guest": 5}}, "+2": {"nearest_atoms_Å": {"P": [2.88, 2.88, 2.88, 2.91], "Al": [3.54, 3.54]}, "guest_off_its_site_Å": 0.78, "largest_move_of_a_host_atom_Å": 1.03, "the_cell's_moment_μB": 1, "moment_on_the_guest_μB": 0.09, "highest_filled_orbital": {"eV": -0.25, "percent_on_the_guest": 6}, "lowest_empty_orbital": {"eV": 1.01, "percent_on_the_guest": 7}}, "0": {"nearest_atoms_Å": {"P": [2.79, 2.79, 2.8, 2.8]}, "guest_off_its_site_Å": 0.37, "largest_move_of_a_host_atom_Å": 0.64, "the_cell's_moment_μB": 1, "moment_on_the_guest_μB": 0.09, "highest_filled_orbital": {"eV": -0.01, "percent_on_the_guest": 7}, "lowest_empty_orbital": {"eV": 1.11, "percent_on_the_guest": 7}}, "-1": {"nearest_atoms_Å": {"P": [2.77, 2.77, 2.78, 2.78]}, "guest_off_its_site_Å": 0.05, "largest_move_of_a_host_atom_Å": 0.28, "the_cell's_moment_μB": 0, "highest_filled_orbital": {"eV": 0.15, "percent_on_the_guest": 7}, "lowest_empty_orbital": {"eV": 3.02, "percent_on_the_guest": 2}}}}}, "structure": {"host": {"relaxed_in": "r²SCAN", "relaxed_by": "our DFT code", "cell": {"a": 5.579}, "sites": [["In", "1a", 0, 0, 0], ["Al", "3c", 0, 0.5, 0.5], ["P", "4e", 0.261, 0.261, 0.261]], "starting_structure": "an ordered model of a disordered alloy, made by putting other elements into a structure from the Materials Project or the Crystallography Open Database and relaxing it with the learned potential PET-OMat"}, "defect_in_r²SCAN": {"supercell_vectors_Å": [[-5.579, -5.579, 5.579], [-5.579, 5.579, 5.579], [-5.579, 0.0, -11.159]], "the_16_nearest_atoms_from_the_guest_by_charge_Å": {"+2": [["P", 1.03, -1.92, -1.92], ["P", -2.11, -1.2, 1.62], ["P", -2.1, 1.67, -1.14], ["P", 1.01, 1.95, 1.92], ["Al", 2.2, -2.76, 0.16], ["Al", 2.18, 0.18, -2.79], ["Al", 2.13, 0.19, 3.1], ["Al", 2.17, 3.12, 0.18], ["Al", -1.13, -2.6, -2.61], ["P", 3.35, -1.22, 1.61], ["P", 3.35, 1.61, -1.25], ["Al", -0.73, 3.02, -2.5], ["Al", -0.79, -2.57, 2.99], ["P", 0.7, 1.67, -3.86], ["P", 0.76, -3.86, 1.67], ["Al", -3.5, 0.34, -2.47]], "0": [["P", -1.58, 1.61, -1.62], ["P", -1.3, -1.76, 1.74], ["P", 1.75, 1.33, 1.73], ["P", 1.75, -1.74, -1.33], ["Al", -2.67, -0.23, -2.71], ["Al", -2.67, 2.7, 0.21], ["Al", 0.26, 2.7, -2.7], ["Al", -2.57, -0.24, 2.99], ["Al", -2.57, -3.01, 0.23], ["Al", 0.25, 2.6, 2.99], ["Al", 3.03, -0.23, -2.58], ["Al", 0.26, -3.01, -2.6], ["Al", 3.03, 2.6, 0.23], ["Al", 3.0, -0.18, 2.98], ["Al", 3.01, -3.0, 0.17], ["Al", 0.21, -3.02, 3.0]], "-1": [["P", 1.63, 1.58, 1.63], ["P", -1.63, 1.58, -1.64], ["P", -1.59, -1.67, 1.59], ["P", 1.59, -1.67, -1.6], ["Al", 0.02, 2.78, 2.81], ["Al", -2.82, 2.78, -0.04], ["Al", -2.81, -0.09, 2.79], ["Al", 2.83, 2.78, 0.03], ["Al", -0.03, 2.78, -2.83], ["Al", 2.81, -0.09, -2.8], ["Al", 2.82, -0.02, 2.82], ["Al", -2.82, -0.02, -2.84], ["Al", 2.81, -2.88, -0.03], ["Al", -2.82, -2.88, 0.02], ["Al", -0.02, -2.88, 2.82], ["Al", 0.02, -2.88, -2.83]]}}}, "notes": {"on all the methods": ["Charges from +3 to −1 were calculated, in a supercell of 48 atoms whose images lie 9.7 Å apart. There, at one mean-value k-point, away from Γ, VASP relaxed 54 defect structures with PBEsol, and then, with r²SCAN, the best at each charge that the defect held. A relaxation stops, often at its first step in the second functional, once it is predicted to gain under 4 meV more in the first or 8 meV in the second (16 after its first step), and that gain is counted. One that runs out of steps may have up to 50 meV left. The size correction (after Kumagai and Oba) uses a static permittivity of 10.2. Of the structures in PBEsol, 24 began from random distortions, at charges of +2, +1, 0 and −1, and one of these came to no usable end. Where PBEsol left other forms near the best there, the lowest few were relaxed in r²SCAN too. Last, seven in PBEsol began from the best structure of a nearby charge. That stage, with its finds carried to nearby charges, lowered the first supercell's own state by 1.53 eV at +3 and 0.65 eV at +2. Since the first supercell's size can decide between close structures, one more of them, at a charge of +2, was relaxed in r²SCAN in a larger one too. No clearly lower state came of that.", "Only the nearest neighbours are listed, so longer bonds may be left out.", "Every value leaves out spin–orbit coupling, which in r²SCAN narrows the host's gap by 0.04 eV (2%).", "The host was relaxed with its symmetry kept. On a coarser k-mesh that both codes took, VASP's gap with the supercell's PAW files differs from our DFT code's in HSE06 by +0.001 eV (+0.1%), and in DD-RSH-CAM by +0.004 eV (+0.1%).", "DD-RSH-CAM's share of exact exchange comes from the electronic permittivity in r²SCAN, and wasn't made self-consistent. Fitted to the screening in the random-phase approximation on r²SCAN's bands, its inverse range is 1.23 Å⁻¹.", "The search can still miss a lower structure. In 91 settled defects of a random sample, twelve further random starting structures at each charge that they held lowered the least energy at some Fermi level by over 0.1 eV in 11, in r²SCAN's first supercell. The median of those falls was 0.4 eV (17% of the gap), and the largest 1.9 eV. Counting unstable charges too, 27 of 424 states fell by over 0.1 eV. This record's values include no such further random structures.", "To scale any error here, 0.1 eV is 4.2% of this crystal's gap in HSE06. The tests and other runs of ours that the methods' notes cite mostly used earlier builds of the programs."], "on r²SCAN": ["Aligned by the mean electrostatic potential, HSE06's valence-band top lies 0.28 eV below r²SCAN's, and its conduction-band bottom 0.06 eV above r²SCAN's, whose gap is 2.06 eV with the supercell's settings. Unless it is said below, a deep level stays put while those edges move, so its depth changes by that edge's shift.", "With r²SCAN, VASP also relaxed the states that are stable or nearly so in a larger supercell, of 96 atoms whose images lie 13.7 Å apart, and corrected them likewise. That changed their energies by +0.09 eV at +3, +0.02 eV at +2, +0.05 eV at +1, +0.01 eV at 0, +0.04 eV at 0 with the hole trapped and +0.05 eV at −1. The results include those changes, while the structures and the relaxation that follows a capture are the first cell's. Any other charge takes the change of the nearest one that was repeated without a trapped carrier. Counting from the valence-band top, the first cell alone gave (+2/+1) at 0.24 eV; (+1/0) unsettled at 0.26 eV; (0/−1) at 0.78 eV.", "The level (+2/0) isn't settled, since if the localised hole comes out too deep, it comes out too near the valence band. The crossing (+2/−1) doesn't depend on that, and lies 0.44 eV above the valence-band top. At the level (0/−1) the hole is localised on a single P (one with 3 Al and 1 Sr neighbours). Its energy is taken from the orbital that it empties, in the distorted cell with that orbital filled, since r²SCAN would spread it out, and moves with the valence-band top from r²SCAN to HSE06.", "At a charge of −1, it has 4 P at 2.80 Å, where In had 4 P at 2.52 Å. At a charge of +2, with one unpaired electron and 54% of the atoms' spin on one P, it has 4 P at 2.91 Å and 2 Al at 3.54 Å, where In had 4 P at 2.52 Å, and lies 0.8 Å off the site, and one P atom has moved 1.1 Å away from the defect's site, and two P have formed a bond of 2.28 Å. At a charge of 0 the defect has the localised hole. 48% of its orbital is on one P, with 12% on one Sr nearby. The P's 3 bonds to Al, of 2.33 Å, lengthen by 0.07 Å, and its bond to Sr, of 2.79 Å, shortens by 0.01 Å. The P moves 0.20 Å relative to those neighbours.", "At a charge of +3 it or the atoms near it can rearrange, but the best such structure that was found misses being stable by 0.13 eV where it comes nearest: it has 4 P at 2.96 to 3.06 Å and 3 Al at 3.54 to 3.61 Å, where In had 4 P at 2.52 Å, and lies 0.9 Å off the site, and 2 P atoms have moved 0.9 to 1.0 Å away from the defect's site, and two P have formed a bond of 2.29 Å.", "These energies put the crystal 12 meV per atom above its competing phases of other formulas, which is within the functional's error, so it is taken as level with them, which narrows the chemical potentials' range or fixes them.", "At a charge of 0 the defect can capture an electron from the conduction-band bottom, which frees 1.61 eV. The atoms then move, by 3.8 amu^½ Å in mass-weighted distance, and give 0.25 eV to phonons, so the emission peaks at 1.36 eV. Of that relaxation, 0.05 eV is the correction for the cell's size, mostly for the ions' polarisation beyond it. The motion and its forces are only those within the cell. By the forces that set off that motion, the phonons' mean energy is 33 meV, and so the Huang–Rhys factor is 7.5. That makes the band 0.21 eV wide at half its height in the cold, and 0.29 eV at 300 K. The two states' parabolas cross 1.8 eV up, which is the classical barrier to capture without light. Any error in HSE06's gap passes into these energies. Stiff modes rule the phonons' mean energy, so the Huang–Rhys factor is a lower bound. In our tests of an earlier version of this method in GaN, emission peaks were 0.15 to 0.9 eV too low, or 4 to 26% of its gap.", "At a charge of +1 at least one starting structure didn't settle, or moved atoms too far out for this cell, and is left out.", "These numbers aren't settled, and are only for information. Counted from the valence-band top, the runs put the level (+2/0) at 0.26 eV.", "HSE06 often makes so wide a gap too narrow, by a few tenths of an eV or, in the widest, by over 2 eV, so levels may lie further from one edge or both than is given, and one just inside the true gap may be missed. The edges' error also passes into the formation energies of charged states, and of those with a shallow or localised carrier.", "The chemical potentials rest on energies at 0 K in r²SCAN, by our DFT code, of the elements, the host and any competing phases, each relaxed within its symmetry and searched for lower magnetic states in small cells. Those phases were picked from lists of known and predicted crystals by earlier calculations and learned potentials' estimates, so one may have been missed. Unmeasured cells that seem to be only the host with a little of the guest weren't counted."], "on HSE06": ["Our DFT code then relaxed the perfect cell and seven of the defect's structures in HSE06, on the same lattice. The perfect cell's atoms moved by up to 0.01 Å, which gained 0.00 eV, and the defect's structures were given the same moves beforehand. The valence-band top and the gap of 2.40 eV are HSE06's by our DFT code for the crystal's own cell, whose atoms were relaxed likewise, but on a k-mesh and with its symmetry kept. That hardly changed the gap.", "At each structure's end our DFT code searched for a lower electronic state, with the net spin free. The atoms were held in that search, so it can miss a state that is lower only once they have moved. For the states that count it found none more than 0.03 eV lower.", "With r²SCAN, VASP also relaxed the states that are stable or nearly so in a larger supercell, of 96 atoms whose images lie 13.7 Å apart, and corrected them likewise. That changed their energies by +0.09 eV at +3, +0.02 eV at +2, +0.05 eV at +1, +0.04 eV at 0 and +0.05 eV at −1. HSE06 wasn't run in that cell, and its energies at those charges are given the same changes. Any other charge takes the change of the nearest one that was repeated without a trapped carrier. Where its own hole is spread and not trapped, that state takes the change of the one without it.", "As the Fermi level rises through the gap, the defect's charge goes from +3 to +2, then 0, then −1. (+3/+2) lies 0.01 eV above the valence-band top and 2.39 eV below the conduction-band bottom. (+2/0) lies 0.28 eV above the valence-band top and 2.12 eV below the conduction-band bottom. It takes more than one electron at once, but there the charge +1 lies 0.07 eV higher, so near that a negative U isn't shown. (0/−1) lies 0.64 eV above the valence-band top and 1.77 eV below the conduction-band bottom.", "Counting from the valence-band top, the study from r²SCAN's energies, in the same gap, has (+2/0) unsettled at 0.26 eV; (0/−1) at 0.80 eV. That study's energy at a charge of 0 isn't plain r²SCAN's, whose self-interaction tends to spread a carrier. The trapped hole's energy is taken from its orbital, as calculated in the same structure without that carrier.", "At a charge of −1, it has 4 P at 2.77 Å, where In had 4 P at 2.52 Å. At a charge of 0, with one unpaired electron and 50% of the atoms' spin on one P, it has 4 P at 2.80 Å, where In had 4 P at 2.52 Å, and lies 0.4 Å off the site. At a charge of +2, with one unpaired electron and 54% of the atoms' spin on one P, it has 4 P at 2.88 to 2.91 Å, where In had 4 P at 2.52 Å, and lies 0.8 Å off the site, and one P atom has moved 1.0 Å away from the defect's site, and two P have formed a bond of 2.27 Å. At a charge of +3, it has 4 P at 2.92 to 3.05 Å and 1 Al at 3.54 Å, where In had 4 P at 2.52 Å, and lies 0.9 Å off the site, and 2 P atoms have moved 0.9 to 1.0 Å away from the defect's site, and two P have formed a bond of 2.28 Å.", "The defect's own relaxation in HSE06 gained 0.04 eV at +3, 0.03 eV at +2, 0.09 eV at +1, 0.01 eV at 0 and 0.01 eV at −1. With self-interaction taken out, the study in r²SCAN traps a hole 0.80 eV from the valence-band top, at a charge of 0. Methods can differ by half an eV or more on such a carrier, even on one structure.", "At a charge of 0 the defect can capture an electron from the conduction-band bottom, which frees 1.77 eV. The atoms then move, by 4.0 amu^½ Å in mass-weighted distance, and give 0.27 eV to phonons, so the emission peaks at 1.50 eV. Of that relaxation, 0.03 eV is the correction for the cell's size, mostly for the ions' polarisation beyond it. The motion and its forces are only those within the cell. By the forces that set off that motion, the phonons' mean energy is 33 meV, and so the Huang–Rhys factor is 8.2. That makes the band 0.22 eV wide at half its height in the cold, and 0.29 eV at 300 K. The two states' parabolas cross 2.1 eV up, which is the classical barrier to capture without light. Any error in HSE06's gap passes into these energies. Stiff modes rule the phonons' mean energy, so the Huang–Rhys factor is a lower bound. This hybrid's light, as it's calculated here, wasn't checked against measurement.", "At a charge of +1 at least one starting structure didn't settle, or moved atoms too far out for this cell, and is left out. That near the valence-band top, and at so high a charge, (+3/+2) and (+2/0) may not lie in the gap at all, given the error of the correction for the cell's size.", "HSE06 often makes so wide a gap too narrow, by a few tenths of an eV or, in the widest, by over 2 eV, so levels may lie further from one edge or both than is given, and one just inside the true gap may be missed.", "The search can miss holes that are trapped on separate anions, and the hybrid was given a further start for them only where its notes say so, on one choice of atoms. So a state with several holes may lie lower than any here, by some tenths of an eV or more, which would move or add levels on the valence band's side.", "This Sr has no valence electron left to give once the defect's charge is −1, so at +3 the further holes are on the host's atoms."], "on DD-RSH-CAM": ["Our DFT code then relaxed the perfect cell and seven of the defect's structures in DD-RSH-CAM, on the same lattice. The perfect cell's atoms hardly moved. The valence-band top and the gap of 2.55 eV are DD-RSH-CAM's by our DFT code for the crystal's own cell, whose atoms were relaxed likewise, but on a k-mesh and with its symmetry kept. That hardly changed the gap. DD-RSH-CAM's share of exact exchange falls from 100% at short range to 13% at long range, which is the inverse of the crystal's electronic permittivity, and is half way between at 0.4 Å.", "At each structure's end our DFT code searched for a lower electronic state, with the net spin free. The atoms were held in that search, so it can miss a state that is lower only once they have moved. For the states that count it found none more than 0.03 eV lower.", "With r²SCAN, VASP also relaxed the states that are stable or nearly so in a larger supercell, of 96 atoms whose images lie 13.7 Å apart, and corrected them likewise. That changed their energies by +0.09 eV at +3, +0.02 eV at +2, +0.05 eV at +1, +0.04 eV at 0 and +0.05 eV at −1. DD-RSH-CAM wasn't run in that cell, and its energies at those charges are given the same changes. Any other charge takes the change of the nearest one that was repeated without a trapped carrier. Where its own hole is spread and not trapped, that state takes the change of the one without it.", "As the Fermi level rises through the gap, the defect's charge goes from +3 to +2, then 0, then −1. (+3/+2) lies 0.09 eV above the valence-band top and 2.46 eV below the conduction-band bottom. (+2/0) lies 0.38 eV above the valence-band top and 2.16 eV below the conduction-band bottom. It takes more than one electron at once, but there the charge +1 lies 0.06 eV higher, so near that a negative U isn't shown. (0/−1) lies 0.76 eV above the valence-band top and 1.78 eV below the conduction-band bottom.", "Counting from the valence-band top, the study from r²SCAN's energies, in HSE06's gap of 2.4 eV, has (+2/0) unsettled at 0.26 eV; (0/−1) at 0.80 eV. That puts (0/−1) 1.61 eV below HSE06's conduction-band bottom. That study's energy at a charge of 0 isn't plain r²SCAN's, whose self-interaction tends to spread a carrier. The trapped hole's energy is taken from its orbital, as calculated in the same structure without that carrier.", "At a charge of −1, it has 4 P at 2.78 Å, where In had 4 P at 2.52 Å. At a charge of 0, with one unpaired electron and 50% of the atoms' spin on one P, it has 4 P at 2.79 Å, where In had 4 P at 2.52 Å, and lies 0.4 Å off the site. At a charge of +2, with one unpaired electron and 54% of the atoms' spin on one P, it has 4 P at 2.88 to 2.91 Å, where In had 4 P at 2.52 Å, and lies 0.8 Å off the site, and one P atom has moved 1.0 Å away from the defect's site, and two P have formed a bond of 2.27 Å. At a charge of +3, it has 4 P at 2.93 to 3.05 Å and 2 Al at 3.55 Å, where In had 4 P at 2.52 Å, and lies 0.9 Å off the site, and 2 P atoms have moved 0.9 to 1.0 Å away from the defect's site, and two P have formed a bond of 2.28 Å.", "The defect's own relaxation in DD-RSH-CAM gained 0.03 eV at +3, 0.02 eV at +2, 0.07 eV at +1, 0.01 eV at 0 and 0.01 eV at −1. With self-interaction taken out, the study in r²SCAN traps a hole 0.80 eV from the valence-band top, at a charge of 0. Methods can differ by half an eV or more on such a carrier, even on one structure.", "At a charge of 0 the defect can capture an electron from the conduction-band bottom, which frees 1.78 eV. The atoms then move, by 4.1 amu^½ Å in mass-weighted distance, and give 0.26 eV to phonons, so the emission peaks at 1.52 eV. Of that relaxation, 0.03 eV is the correction for the cell's size, mostly for the ions' polarisation beyond it. The motion and its forces are only those within the cell. By the forces that set off that motion, the phonons' mean energy is 32 meV, and so the Huang–Rhys factor is 8.1. That makes the band 0.22 eV wide at half its height in the cold, and 0.29 eV at 300 K. The two states' parabolas cross 2.2 eV up, which is the classical barrier to capture without light. Any error in DD-RSH-CAM's gap passes into these energies. Stiff modes rule the phonons' mean energy, so the Huang–Rhys factor is a lower bound. This hybrid's light, as it's calculated here, wasn't checked against measurement.", "At a charge of +1 at least one starting structure didn't settle, or moved atoms too far out for this cell, and is left out. That near the valence-band top, and at so high a charge, (+3/+2) may not lie in the gap at all, given the error of the correction for the cell's size.", "The search can miss holes that are trapped on separate anions, and the hybrid was given a further start for them only where its notes say so, on one choice of atoms. So a state with several holes may lie lower than any here, by some tenths of an eV or more, which would move or add levels on the valence band's side.", "This Sr has no valence electron left to give once the defect's charge is −1, so at +3 the further holes are on the host's atoms."]}, "run_times": ["HSE06 single point, with a search for lower states, in our DFT code, 2 runs (48 atoms): 38 to 54 s each on 8 vCPUs (AMD EPYC, Intel Xeon).", "HSE06 relaxation, with a search for lower states, in our DFT code, 8 runs (48 atoms): 34 to 588 s each on 8 vCPUs (AMD EPYC, Intel Xeon).", "HSE06 band edges of the host in our DFT code, 2 runs (8 atoms): 5 to 9 s each on 16 vCPUs (AMD EPYC).", "HSE06 relaxation of the host's own cell in our DFT code (8 atoms): 13 s on 8 vCPUs (AMD EPYC).", "DD-RSH-CAM single point, with a search for lower states, in our DFT code, 2 runs (48 atoms): 47 to 67 s each on 8 vCPUs (AMD EPYC, Intel Xeon).", "DD-RSH-CAM relaxation, with a search for lower states, in our DFT code, 8 runs (48 atoms): 33 to 398 s each on 8 vCPUs (AMD EPYC, Intel Xeon).", "DD-RSH-CAM band edges of the host in our DFT code, 2 runs (8 atoms): 6 to 10 s each on 16 vCPUs (AMD EPYC).", "DD-RSH-CAM relaxation of the host's own cell in our DFT code (8 atoms): 36 s on 8 vCPUs (Intel Xeon).", "HSE06 single point of a reference in our DFT code, 2 runs (1 atoms): 14 to 15 s each on 8 vCPUs (AMD EPYC, Intel Xeon).", "r²SCAN single point, with a search for lower states, in our DFT code, 4 runs (48 atoms): 22 to 61 s each on 8 vCPUs (AMD EPYC, Intel Xeon).", "r²SCAN single point of a reference in our DFT code, 2 runs (1 atoms): 4 to 6 s each on 8 vCPUs (AMD EPYC, Intel Xeon)."]}